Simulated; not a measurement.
{"formula": "YbZn11", "space_group": "I4_1/amd", "property": "relaxed structure and formation energy", "method": {"name": "r²SCAN", "program": "dft", "known_error": "On alloys and other crystals with few anions or none in our tests, it missed measured formation enthalpies by 0.05 eV per atom and volumes by 1.5% on average. Its competing phases and elements may have used any of our builds. Put on one zero, their energies agreed within 0.13 meV per atom in nine of ten, but about one magnetic run in fifty ended in another state."}, "notes": ["A learned potential took the relaxation's first steps, and DFT finished it. No distortion of lower symmetry was looked for, except any that an order of spins or orbitals brings, so the crystal may be unstable against one.", "The values with spin–orbit coupling rest on a further run, with no atom moved. All the others leave it out.", "The hull is built from a list of measured and predicted phases of these elements, in the same method. Most of those were relaxed by a learned potential and then loosely by DFT, which in a few left the potential's cell as it was.", "The states at the Fermi level are averaged over about 0.1 eV.", "A label such as Zn1 counts that element's sites, in the structure's order.", "The formation energy is relative to fcc Yb and hcp Zn.", "Our list of phases has no other structure of this formula, so none was compared.", "r²SCAN binds trivalent Yb too weakly, by about 0.6 eV for each Yb atom beyond its usual error, and divalent YbCl₂ by 0.4, in our tests against measurement. It also puts Yb's filled 4f levels too high, which narrows the gap of a compound of divalent Yb or closes it."], "values": {"formation_energy_eV_per_atom": -0.216, "energy_above_hull_meV_per_atom": 0, "cohesive_energy_eV_per_atom": 1.73, "band_gap_eV": 0.0, "states_at_fermi_level_per_eV_per_atom": 0.21, "unenhanced_sommerfeld_coefficient_mJ_per_K2_per_mol_of_atoms": 0.49, "density_g_per_cm3": 8.08, "volume_Å3_per_atom": 15.27, "magnetic_order": "none", "formation_energy_with_spin_orbit_eV_per_atom": -0.216, "band_gap_with_spin_orbit_eV": 0.0, "states_at_fermi_level_with_spin_orbit_per_eV_per_atom": 0.34, "dimensions_of_bonding": 3, "is_polar": false, "nearest_neighbours_Å": {"Zn–Zn": 2.54, "Yb–Zn": 3.22}, "neighbours": {"Yb": "22 Zn (8 at 3.22, 10 at 3.35 and 4 at 3.63 Å)", "Zn1": "12 Zn (4 at 2.75 and 8 at 2.82 Å) and 2 Yb at 3.35 Å", "Zn2": "10 Zn (4 at 2.55, 4 at 2.58 and 2 at 2.75 Å) and 2 Yb at 3.63 Å", "Zn3": "10 Zn at 2.54 to 2.92 Å and 2 Yb at 3.22 and 3.35 Å"}, "lowest_mixture_of_other_formulas": [{"formula": "YbZn13", "space_group": "Fm-3c", "share_of_atoms": 0.648, "formation_energy_eV_per_atom": -0.189, "structure_is_from": "the Materials Project"}, {"formula": "Yb2Zn17", "space_group": "R-3m", "share_of_atoms": 0.352, "formation_energy_eV_per_atom": -0.238, "structure_is_from": "the Materials Project"}], "energy_above_that_mixture_meV_per_atom": -10}, "structure": {"origin_choice": 2, "cell": {"a": 10.46, "c": 6.702}, "sites": [["Yb", "4a", 0, 0.75, 0.125], ["Zn", "4b", 0, 0.25, 0.375], ["Zn", "8d", 0, 0, 0.5], ["Zn", "32i", 0.1212, 0.0447, 0.1777]], "relaxed_in": "r²SCAN", "before_relaxation": {"source": "a calculated one from the Materials Project", "space_group": "I4_1/amd", "origin_choice": 2, "cell": {"a": 10.674, "c": 6.843}, "sites": [["Yb", "4a", 0, 0.75, 0.125], ["Zn", "4b", 0, 0.25, 0.375], ["Zn", "8d", 0, 0, 0.5], ["Zn", "32i", 0.121, 0.0452, 0.1763]]}}, "notes_on_the_results": {"notes": ["The relaxed crystal is itself among the listed phases, one from the Materials Project, and the Materials Project or the COD lists a sample in its space group.", "No lower state came from starting with parallel or opposed spins."]}, "run_times": {"relaxation_and_ground_state": ["r²SCAN single point, 2 runs (24 atoms): 23 s (96 k-points, light settings) and 27 s (32 k-points, spin-polarised) on 4 vCPUs (AMD EPYC).", "r²SCAN single point, 9 runs: from 7 s (24 atoms, 96 k-points, spin-polarised, light settings) to 86 s (48 atoms, 108 k-points, spin-polarised, light settings) on 16 vCPUs, summing to 3.9 min.", "r²SCAN relaxation (24 atoms, 108 k-points, 5 steps): 15 s on 16 vCPUs (AMD EPYC).", "r²SCAN single point with band energies (24 atoms, 160 k-points, bands at 81 k-points): 22 s on 16 vCPUs (AMD EPYC).", "r²SCAN single point with density of states (24 atoms, 81 k-points, 648-point k-mesh for the density of states): 19 s on 16 vCPUs (AMD EPYC).", "r²SCAN+SOC single point with density of states (24 atoms, 81 k-points, 648-point k-mesh for the density of states): 49 s on 16 vCPUs (AMD EPYC).", "Together these used 94 vCPU-minutes."]}}